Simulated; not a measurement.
{"series": "The Σ3 (110)/(114)[1-10] asymmetric tilt boundary in rock salt crystals", "what_changes": "the crystal", "about": "These values are gathered from the members' own records, and the series may have further members that aren't given here. A pair of members is compared in the methods that have both. The methods disagree on it if two put it in opposite orders, each by more than any stated margin, and it's otherwise too close to tell if one is within that margin. Signs are counted likewise. A percentage is null where the mean size is within the margin. Agreement between methods doesn't show that they're right.", "quantities": [{"quantity": "the boundary's energy, in J/m²"}, {"quantity": "the work of separation, in J/m²"}, {"quantity": "the excess volume, in Å³/Å²", "methods_and_checks": [{"for": ["HfN", "TiN", "ZrN"], "about": "DFT at 0 K in the DFT code, on the lowest form that a search with potentials found, but for any that was set aside. r²SCAN relaxed it, and PBEsol and RPBE are single points, scaled to their own bulk volumes. The boundary has the crystal's own composition. The parted faces keep the boundary's repeat, with no larger reconstruction, and may keep part of the boundary. A larger repeat or a further search may find a weaker cut. Our energies of conducting compounds' boundaries have no lab check, as we found no usable measurement."}, {"for": ["MgO"], "about": "DFT at 0 K in the DFT code, on the lowest form that a search with potentials found, but for any that was set aside. r²SCAN relaxed it, and HSE06 and PBEsol are single points, scaled to their own bulk volumes. The boundary has the crystal's own composition. The parted faces keep the boundary's repeat, or a small multiple of it, with no larger reconstruction, and may keep part of the boundary. A larger repeat or a further search may find a weaker cut. Too few measurements could be compared to pass or fail our energies of oxides' boundaries. The mean error of r²SCAN was 0.83 J/m² for 2 loosely measured polycrystals, MgO and Al₂O₃ (45% of their size). Two or three ordered boundaries stood for each."}, {"for": ["TaC", "TiC"], "about": "DFT at 0 K in the DFT code, on the lowest form that a search with potentials found, but for any that was set aside. r²SCAN relaxed it, and PBEsol and RPBE are single points, scaled to their own bulk volumes. The boundary has the crystal's own composition. The parted faces keep the boundary's repeat, or a small multiple of it, with no larger reconstruction, and may keep part of the boundary. A larger repeat or a further search may find a weaker cut. Our energies of conducting compounds' boundaries have no lab check, as we found no usable measurement."}], "members": [{"member": "HfN", "note": "Few or none of the search's random starts led straight to this form, so a lower one may well exist. ", "r²SCAN": 0.5}, {"member": "MgO", "r²SCAN": 0.46}, {"member": "TaC", "r²SCAN": 0.1}, {"member": "TiC", "note": "The grains are distorted even in their middles (an atom's neighbours lie up to 0.18 Å from their places), so the two boundaries interact. ", "r²SCAN": 0.24}, {"member": "TiN", "r²SCAN": 0.45}, {"member": "ZrN", "r²SCAN": 0.55}]}]}